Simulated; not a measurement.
{"stack_from_the_bottom_up": "Rh(111) | CoSi(001)", "subject": "The electrical resistance and the adhesion of a clean, sharp join of two conductors, as at the floor of a via in a chip's wiring.", "series": ["Sharp joins with Rh(111) (what changes is the other conductor, and with it the match of the lattices)", "Sharp joins with CoSi(001) (what changes is the other conductor, and with it the match of the lattices)"], "method": {"structure": "Plane-wave PAW r²SCAN in our DFT code, at 0 K, with a smooth cutoff centred on 510 eV and no spin–orbit coupling. The slab has 175 atoms and 95 Å², with vacuum beyond it and a dipole correction. Its crystals share one plane lattice, at which each bulk was relaxed along the normal. Each lead's outer planes keep that bulk's spacing, and the upper ones move as one block. The rest was relaxed with 10 k-points in the plane and 0.2 eV of Gaussian smearing, with spin. The candidate forms were ranked without spin, and only the lowest few were tried with it.", "search": "The learned potentials PET-MAD-XS and PET-MAD proposed forms, in 360 relaxations and short anneals. Those varied each crystal's translation and twin, and the number of each lead's atoms at its face (by whole formula units), which come from or go to its bulk. 2 of 2 independent searches ended within 0.01 J/m² of PET-MAD's lowest. r²SCAN relaxed 4 forms, and the lowest that kept both leads' crystals whole is given. The faces, their terminations and orientation, and the repeat were chosen, and not searched. The interfaces were kept sharp, so mixing and reaction weren't tried.", "resistance": "Landauer transmission at zero bias between two semi-infinite perfect crystals, from plane-wave PAW DFT in our DFT code, in r²SCAN, PBEsol and LDA, all on one structure. The junction's potential comes from a slab of 360 atoms, with about 15 Å or more of each crystal, k-points that span 38 Å or more, Fermi–Dirac occupations at 300 K and no search for lower electronic states. Each crystal's potential comes from a bulk run of its own. The plane waves fade out smoothly around 510 eV in r²SCAN, 390 eV in PBEsol and 510 eV in LDA. The conductance per area, G, is averaged over the electrons' energies at 300 K, with the atoms at rest, and is summed over 495 inequivalent k-points in r²SCAN, which the program refined. With G₁ and G₂ the perfect crystals' ballistic conductances, the specific resistance is 1/G − (1/G₁ + 1/G₂)/2, a formula that takes the arriving electrons' directions to be randomised. G is both spins' sum, as if they mixed freely in the crystals. 1 fΩ m² is 10⁻¹⁵ Ω m².", "adhesion": "The work of adhesion parts two materials. A bare lead is left with a perfect, pure face, for which any atoms come from or go to its bulk. Each half keeps the stack's plane lattice, and was shaken and relaxed by r²SCAN, with no search for reconstructions. The energies are single points with 20 k-points and 0.15 eV of smearing, extrapolated to none, each with a search for lower electronic states, which tries other magnetic orders in r²SCAN only. PBEsol and RPBE use r²SCAN's structures, scaled evenly to their own mean volume of the two leads."}, "checks_and_errors": {"resistance": "This method missed its lab check. On sharp joins of 27 pairs of elemental metals, the main method differed from the resistances measured in cold, mostly sputtered multilayers by a factor of 1.8 on average, with 16 too high, and several off by over threefold. A magnet counted by a quarter of the sum of its two spins' resistances. Without the 4 pairs that mix most in those samples the mean factor was 1.6. Where two pairs' measurements differ by over 75%, it ordered them rightly 83% of the time. Through a layer of h-BN it was many orders of magnitude under the one measurement, whose transferred sheet may not have been in clean contact. We found no usable measurement for a conducting liner, a residue or a compound's join. As a second code, SIESTA with TBtrans repeated 88 of our smaller junctions in PBEsol, on the same structures and by the same formula. Of those, 53 had a liner or residue, and 81 were drawn at random. It gave no result on 2 more. It hadn't finished 2 more. Our DFT code's whole resistance differed from SIESTA's by a median 1.9%, and by at most 17%.", "adhesion": "Works of adhesion missed our lab check, on 12 similar pairs, nearly all with Cu. Clean cells at 0 K differed from the measurements, most of which were made hot, by 99% of their size on average (10 too high).", "our_tests_of_these_stacks": "In 12 stacks, longer leads with refined k-points moved the resistance by under 4%, but by 9% through graphene. In eight, denser k-points moved the work by under 1%. Relaxing 4 Å more of each lead moved the work by up to 3%, and the resistance by up to 4% in six joins and by 5, 9 and 21% through three crystalline films. In 12 joins drawn at random, a search of twice the effort from another seed found a form over 0.01 J/m² lower once, by 0.02 J/m². Another orientation can change both values far more. ", "limits": "A real join is often rough, mixed or contaminated. A small repeat has no widely spaced misfit dislocations, and fixes the crystals' orientation and strain."}, "layers_in_r²SCAN": {"lower Rh": {"crystal": "fcc", "surface_cells": 15, "principal_strains_in_the_plane_percent": [1.6, -0.4], "strain_along_the_normal_percent": -0.3}, "upper CoSi": {"crystal": "B20", "surface_cells": 5, "principal_strains_in_the_plane_percent": [0.4, -1.5], "strain_along_the_normal_percent": 0.4, "least_angle_between_its_closest_rows_and_those_of_the_crystal_below_deg": 3}, "atoms_added_to_the_lower_and_the_upper_lead's_perfect_face": [0, 0]}, "resistance": {"by_method": {"r²SCAN": {"specific_resistance_fOhm_m2": 22.5, "conductance_per_fOhm_m2": 0.03256, "perfect_crystal's_ballistic_conductance_per_fOhm_m2": {"lower Rh": 2.19, "upper CoSi": 0.0625}, "percent_of_channels_reflected": {"lower Rh": 98.5, "upper CoSi": 47.9}, "percent_that_must_reflect_for_want_of_a_channel_at_the_same_wavevector_of_this_cell": {"lower Rh": 97.0, "upper CoSi": 1.0}, "specific_resistance_by_spin_fOhm_m2": {"up": 35.8, "down": 58.0}, "program's_estimate_of_the_k_sum's_error_in_the_conductance_percent": 0.9}, "PBEsol": {"specific_resistance_fOhm_m2": 17.2, "conductance_per_fOhm_m2": 0.04099, "perfect_crystal's_ballistic_conductance_per_fOhm_m2": {"lower Rh": 2.19, "upper CoSi": 0.0713}, "percent_of_channels_reflected": {"lower Rh": 98.1, "upper CoSi": 42.5}, "percent_that_must_reflect_for_want_of_a_channel_at_the_same_wavevector_of_this_cell": {"lower Rh": 97.0, "upper CoSi": 0.0}, "specific_resistance_by_spin_fOhm_m2": {"up": 34.4, "down": 34.4}, "change_in_the_resistance_on_every_other_k_point_percent": 5.8}, "LDA": {"specific_resistance_fOhm_m2": 16.3, "conductance_per_fOhm_m2": 0.04291, "perfect_crystal's_ballistic_conductance_per_fOhm_m2": {"lower Rh": 2.18, "upper CoSi": 0.0743}, "percent_of_channels_reflected": {"lower Rh": 98.0, "upper CoSi": 42.2}, "percent_that_must_reflect_for_want_of_a_channel_at_the_same_wavevector_of_this_cell": {"lower Rh": 97.0, "upper CoSi": 1.0}, "specific_resistance_by_spin_fOhm_m2": {"up": 33.0, "down": 33.0}, "program's_estimate_of_the_k_sum's_error_in_the_conductance_percent": 0.9}}, "range_across_methods_as_percent_of_their_mean": 32.9, "what_it_adds_to_a_via_of_10_by_10_nm_in_r²SCAN_ohm": 225, "specific_resistance_if_the_join_scattered_every_electron_at_random_from_r²SCAN's_leads_fOhm_m2": 8.23, "spin": "r²SCAN's resistance is with spin, and with moments of up to 0.8 μB at or near the join. Without spin the same structure has 20.1 fΩ m² (11% less), though that slab has about 15 Å of each crystal, k-points that span 57 Å and Fermi–Dirac occupations at 300 K. PBEsol and LDA lost those moments, which may be an artefact of r²SCAN, so the value without spin is the one to compare across methods.", "r²SCAN_without_spin": {"specific_resistance_fOhm_m2": 20.1, "conductance_per_fOhm_m2": 0.03566, "perfect_crystal's_ballistic_conductance_per_fOhm_m2": {"lower Rh": 2.21, "upper CoSi": 0.0647}, "percent_of_channels_reflected": {"lower Rh": 98.4, "upper CoSi": 44.9}, "percent_that_must_reflect_for_want_of_a_channel_at_the_same_wavevector_of_this_cell": {"lower Rh": 97.0, "upper CoSi": 0.0}, "change_in_the_resistance_on_every_other_k_point_percent": 3.7, "doubts": ["Some of these results are doubtful; see the notes after them."], "notes_on_the_results": {"doubts": ["In r²SCAN: a crystal has few channels. "]}}}, "adhesion": {"lower Rh | upper CoSi": {"work_of_adhesion_J_m2": {"r²SCAN": 3.57, "PBEsol": 3.96, "RPBE": 2.99}, "work_functions_of_the_parted_faces_in_r²SCAN_eV": {"lower half": 5.12, "upper half": 4.61}}}, "with_copper_for_comparison": {"Cu(111) | Rh(111)": {"specific_resistance_fOhm_m2": {"r²SCAN": 0.422, "PBEsol": 0.427, "LAK": 0.418}, "work_of_adhesion_J_m2": {"r²SCAN": 3.27, "PBEsol": 3.48, "RPBE": 2.46}}, "Cu(111) | CoSi(001)": {"specific_resistance_fOhm_m2": {"r²SCAN": 40.1, "PBEsol": 22.2, "LDA": 21.5}, "work_of_adhesion_J_m2": {"r²SCAN": 2.66, "PBEsol": 3.01, "RPBE": 2.08}, "notes": ["r²SCAN's resistance is with spin, and with moments of up to 0.5 μB at or near the join. Without spin the same structure has 25.4 fΩ m² (37% less). PBEsol and LDA lost those moments, which may be an artefact of r²SCAN, so the value without spin is the one to compare across methods."]}}, "bonds_and_charges_in_r²SCAN": {"lower Rh | upper CoSi": {"spacing_of_the_two_first_layers_A": 1.95, "their_ranges_of_heights_A": [0.6, 0.19], "pairs_of_the_two_materials": {"Rh-Si": {"shortest_A": 2.25, "within_3.04_A": {"per_nm2": 20.0, "mean_A": 2.5}}, "Rh-Co": {"shortest_A": 2.31, "within_3.26_A": {"per_nm2": 26.3, "mean_A": 2.76}}}, "atoms_at_the_interface": {"lower Rh": {"Rh": {"atoms": 15, "mean_bader_charge_e": -0.21, "mean_hirshfeld_moment_muB": 0.01}}, "upper CoSi": {"Co": {"atoms": 5, "mean_bader_charge_e": -0.51, "mean_hirshfeld_moment_muB": 0.16}, "Si": {"atoms": 5, "mean_bader_charge_e": 0.79, "mean_hirshfeld_moment_muB": -0.02}}}}, "the leads' deeper relaxed planes": {"lower Rh": {"Rh": {"atoms": 30, "mean_bader_charge_e": 0.0, "mean_hirshfeld_moment_muB": -0.07}}, "upper CoSi": {"Co": {"atoms": 20, "mean_bader_charge_e": -0.51, "mean_hirshfeld_moment_muB": 0.12}, "Si": {"atoms": 20, "mean_bader_charge_e": 0.54, "mean_hirshfeld_moment_muB": -0.01}}}, "net_bader_charge_e_per_nm2": {"lower Rh": -3.4, "upper CoSi": 3.4}}, "notes": ["In r²SCAN, PBEsol and LDA: a crystal has few channels. ", "In PBEsol and LDA: some or all of the moments that the run started with faded.", "The largest moment between the leads is 0.8 μB in r²SCAN, 0.0 μB in PBEsol and 0.0 μB in LDA.", "r²SCAN found moments of up to 1.1 μB in the stack, 0.5 μB in the lower half and 1.1 μB in the upper half, counting the slab's far faces.", "RPBE found moments of up to 0.6 μB in the stack and 0.6 μB in the upper half, counting the slab's far faces."], "structure": {"about": "The relaxed slab. Its first 30 atoms and its next 40 are perfect crystal, which the lower and the upper lead continue.", "cell_A": [[9.7447, 0.0, 0.0], [0.1863, 9.7411, 0.0], [0.0, 0.0, 34.0]], "atoms_A": [["Rh", 8.1, 6.033, 8.687], ["Rh", 8.799, 8.631, 8.687], ["Rh", 9.312, 1.487, 8.687], ["Rh", 0.267, 4.085, 8.687], ["Rh", 0.966, 6.683, 8.687], ["Rh", 1.665, 9.28, 8.687], ["Rh", 2.178, 2.137, 8.687], ["Rh", 2.878, 4.734, 8.687], ["Rh", 3.577, 7.332, 8.687], ["Rh", 4.09, 0.189, 8.687], ["Rh", 4.789, 2.786, 8.687], ["Rh", 5.489, 5.384, 8.687], ["Rh", 6.188, 7.981, 8.687], ["Rh", 6.701, 0.838, 8.687], ["Rh", 7.4, 3.436, 8.687], ["Rh", 7.689, 7.542, 6.5], ["Rh", 8.202, 0.398, 6.5], ["Rh", 8.901, 2.996, 6.5], ["Rh", 9.6, 5.593, 6.5], ["Rh", 0.555, 8.191, 6.5], ["Rh", 1.068, 1.047, 6.5], ["Rh", 1.767, 3.645, 6.5], ["Rh", 2.467, 6.243, 6.5], ["Rh", 3.166, 8.84, 6.5], ["Rh", 3.679, 1.697, 6.5], ["Rh", 4.378, 4.295, 6.5], ["Rh", 5.078, 6.892, 6.5], ["Rh", 5.777, 9.49, 6.5], ["Rh", 6.29, 2.346, 6.5], ["Rh", 6.989, 4.944, 6.5], ["Co", 7.957, 0.775, 23.788], ["Co", 4.096, 2.723, 23.788], ["Co", 0.235, 4.672, 23.788], ["Co", 6.12, 6.62, 23.788], ["Co", 2.259, 8.568, 23.788], ["Si", 9.714, 8.75, 23.834], ["Si", 5.667, 0.957, 23.834], ["Si", 1.806, 2.906, 23.834], ["Si", 7.69, 4.854, 23.834], ["Si", 3.83, 6.802, 23.834], ["Si", 8.987, 2.663, 24.655], ["Si", 5.126, 4.612, 24.655], ["Si", 1.265, 6.56, 24.655], ["Si", 7.149, 8.508, 24.655], ["Si", 3.103, 0.715, 24.655], ["Co", 0.736, 0.936, 24.706], ["Co", 6.62, 2.884, 24.706], ["Co", 2.759, 4.832, 24.706], ["Co", 8.644, 6.78, 24.706], ["Co", 4.783, 8.729, 24.706], ["Co", 0.715, 8.326, 25.989], ["Co", 6.412, 0.534, 25.989], ["Co", 2.552, 2.482, 25.989], ["Co", 8.436, 4.43, 25.989], ["Co", 4.575, 6.378, 25.989], ["Si", 8.702, 0.351, 26.035], ["Si", 4.842, 2.3, 26.035], ["Si", 0.981, 4.248, 26.035], ["Si", 6.865, 6.196, 26.035], ["Si", 3.005, 8.144, 26.035], ["Si", 1.522, 0.594, 26.856], ["Si", 7.406, 2.542, 26.856], ["Si", 3.545, 4.49, 26.856], ["Si", 9.429, 6.438, 26.856], ["Si", 5.569, 8.387, 26.856], ["Co", 9.773, 2.321, 26.907], ["Co", 5.912, 4.27, 26.907], ["Co", 2.051, 6.218, 26.907], ["Co", 7.935, 8.166, 26.907], ["Co", 3.888, 0.373, 26.907], ["Rh", 9.348, 1.553, 15.337], ["Rh", 0.241, 4.117, 15.118], ["Rh", 1.016, 6.699, 15.36], ["Rh", 1.733, 9.35, 15.277], ["Rh", 2.116, 2.172, 15.088], ["Rh", 2.903, 4.76, 15.687], ["Rh", 3.637, 7.311, 15.133], ["Rh", 4.141, 0.239, 15.569], ["Rh", 4.772, 2.837, 15.16], ["Rh", 5.523, 5.378, 15.208], ["Rh", 6.237, 8.019, 15.657], ["Rh", 6.765, 0.918, 15.113], ["Rh", 7.397, 3.437, 15.237], ["Rh", 8.168, 6.028, 15.265], ["Rh", 8.866, 8.618, 15.284], ["Rh", 8.887, 2.997, 13.008], ["Rh", 9.65, 5.632, 13.013], ["Rh", 0.583, 8.212, 13.071], ["Rh", 1.081, 1.044, 13.004], ["Rh", 1.796, 3.679, 13.007], ["Rh", 2.485, 6.248, 13.063], ["Rh", 3.215, 8.867, 13.058], ["Rh", 3.684, 1.703, 13.05], ["Rh", 4.382, 4.339, 13.023], ["Rh", 5.146, 6.919, 13.04], ["Rh", 5.794, 9.508, 13.1], ["Rh", 6.285, 2.377, 12.99], ["Rh", 7.019, 4.966, 13.021], ["Rh", 7.711, 7.564, 13.082], ["Rh", 8.243, 0.398, 13.039], ["Rh", 8.515, 4.529, 10.84], ["Rh", 9.211, 7.127, 10.861], ["Rh", 9.905, 9.707, 10.842], ["Rh", 0.666, 2.579, 10.843], ["Rh", 1.385, 5.175, 10.841], ["Rh", 2.084, 7.772, 10.86], ["Rh", 2.585, 0.627, 10.847], ["Rh", 3.287, 3.226, 10.839], ["Rh", 3.988, 5.839, 10.847], ["Rh", 4.695, 8.421, 10.871], ["Rh", 5.184, 1.268, 10.849], ["Rh", 5.897, 3.884, 10.839], ["Rh", 6.607, 6.474, 10.845], ["Rh", 7.295, 9.068, 10.861], ["Rh", 7.803, 1.917, 10.84], ["Co", 0.699, 8.328, 17.305], ["Co", 6.365, 0.39, 17.347], ["Co", 2.718, 2.467, 17.303], ["Co", 8.5, 4.348, 17.226], ["Co", 4.551, 6.371, 17.266], ["Si", 8.714, 0.282, 17.197], ["Si", 4.975, 2.144, 17.296], ["Si", 1.132, 4.169, 17.223], ["Si", 6.858, 6.154, 17.18], ["Si", 3.026, 8.212, 17.157], ["Si", 1.552, 0.575, 17.699], ["Si", 7.435, 2.424, 17.698], ["Si", 3.622, 4.47, 17.977], ["Si", 9.443, 6.366, 17.552], ["Si", 5.506, 8.291, 17.971], ["Co", 0.066, 2.268, 18.077], ["Co", 5.984, 4.179, 18.068], ["Co", 2.077, 6.207, 18.079], ["Co", 7.958, 8.052, 18.104], ["Co", 3.899, 0.298, 18.208], ["Co", 7.971, 0.785, 19.358], ["Co", 4.146, 2.741, 19.41], ["Co", 0.263, 4.696, 19.299], ["Co", 6.142, 6.599, 19.381], ["Co", 2.244, 8.608, 19.368], ["Si", 9.693, 8.752, 19.404], ["Si", 5.68, 0.941, 19.479], ["Si", 1.828, 2.882, 19.399], ["Si", 7.72, 4.841, 19.376], ["Si", 3.821, 6.806, 19.42], ["Si", 8.979, 2.67, 20.188], ["Si", 5.165, 4.614, 20.227], ["Si", 1.243, 6.561, 20.191], ["Si", 7.153, 8.5, 20.217], ["Si", 3.082, 0.707, 20.266], ["Co", 0.705, 0.923, 20.311], ["Co", 6.617, 2.87, 20.312], ["Co", 2.742, 4.819, 20.275], ["Co", 8.616, 6.75, 20.302], ["Co", 4.757, 8.697, 20.319], ["Co", 0.725, 8.324, 21.55], ["Co", 6.426, 0.522, 21.593], ["Co", 2.558, 2.491, 21.563], ["Co", 8.457, 4.423, 21.553], ["Co", 4.581, 6.368, 21.567], ["Si", 8.697, 0.355, 21.625], ["Si", 4.855, 2.302, 21.646], ["Si", 0.98, 4.255, 21.608], ["Si", 6.87, 6.19, 21.63], ["Si", 3.0, 8.139, 21.629], ["Si", 1.523, 0.599, 22.446], ["Si", 7.419, 2.549, 22.447], ["Si", 3.549, 4.496, 22.444], ["Si", 9.432, 6.436, 22.438], ["Si", 5.575, 8.382, 22.446], ["Co", 0.037, 2.334, 22.484], ["Co", 5.921, 4.277, 22.5], ["Co", 2.046, 6.226, 22.487], ["Co", 7.943, 8.171, 22.494], ["Co", 3.884, 0.373, 22.504]]}, "run_times": ["r²SCAN relaxation of a bulk crystal, in our DFT code, 2 runs (1 to 8 atoms): 6 to 12 s each on 8 vCPUs (AMD EPYC).", "r²SCAN relaxation of the bulk crystals on their common plane lattice, in our DFT code (8 atoms): 105 s on 16 vCPUs (Intel Xeon).", "search for the stack's forms with the learned potentials PET-MAD-XS and PET-MAD, 2 runs (175 atoms): 1,164 to 1,580 s each on 16 vCPUs (AMD EPYC).", "r²SCAN relaxation of the stack, in our DFT code, 4 runs (173 to 175 atoms): 237 to 627 s each on 32 vCPUs (AMD EPYC, AMD EPYC 9755, Intel Xeon).", "r²SCAN single point of a strained bulk crystal, in our DFT code, 2 runs (1 to 8 atoms): 115 to 150 s each on 16 vCPUs (Intel Xeon).", "r²SCAN single point, in our DFT code, 3 runs (100 to 175 atoms): 137 to 829 s each on one H100.", "r²SCAN relaxation of the stack, in our DFT code (175 atoms): 98 s on one H100.", "r²SCAN relaxation of one of the parted halves, in our DFT code, 3 runs (75 to 100 atoms): 167 to 266 s each on 16 vCPUs (AMD EPYC, Intel Xeon 6975P-C).", "r²SCAN single point, in our DFT code, 2 runs (75 to 100 atoms): 4,226 to 14,333 s each on 16 vCPUs (Intel Xeon, Intel Xeon 6975P-C).", "r²SCAN single point, in our DFT code, in which at least one calculation stopped for want of memory (75 atoms): 640 s on 16 vCPUs (AMD EPYC).", "r²SCAN single point, in our DFT code (75 atoms): 1,800 s on 32 vCPUs (AMD EPYC).", "PBEsol relaxation of a bulk crystal, in our DFT code (1 atoms): 5 s on 8 vCPUs (AMD EPYC).", "PBEsol relaxation of a bulk crystal, in our DFT code (8 atoms): 13 s on 16 vCPUs (AMD EPYC).", "PBEsol single point, in our DFT code (75 atoms): 320 s on 16 vCPUs (AMD EPYC).", "RPBE relaxation of a bulk crystal, in our DFT code (1 atoms): 5 s on 8 vCPUs (AMD EPYC).", "RPBE relaxation of a bulk crystal, in our DFT code (8 atoms): 17 s on 16 vCPUs (AMD EPYC).", "RPBE single point, in our DFT code (75 atoms): 493 s on 16 vCPUs (AMD EPYC).", "r²SCAN relaxation of one of the parted halves, in our DFT code (100 atoms): 31 s on one H100.", "PBEsol single point, in our DFT code, 2 runs (100 to 175 atoms): 24 to 58 s each on one H100.", "RPBE single point, in our DFT code, 2 runs (100 to 175 atoms): 27 to 65 s each on one H100.", "r²SCAN transmission in our DFT code, 3 runs (360 atoms): 386 to 2,356 s each on one H100.", "PBEsol transmission in our DFT code (360 atoms): 460 s on one H100.", "LDA transmission in our DFT code, 2 runs (360 atoms): 536 to 2,169 s each on one H100."]}